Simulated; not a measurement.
{"formula": "Ba3TiO5", "space_group": "I4/mcm", "property": "surface energy and band edges", "of": {"face": "(1 1 2)", "termination": "half a plane of Ba, with O at 0.14 Å beneath it as cut"}, "method": {"name": "r²SCAN on a slab, with HSE06 for the band edges that are marked so", "program": "dft", "known_error": "In our tests on ten faces, ionisation energies were on average 0.4 eV off in HSE06 and 0.8 in r²SCAN, and up to 1.1 and 1.7 too low (MgO), and seven faces' affinities 0.3 and 0.4 eV off on average, and up to 0.9 and 1.2; the surface energy is untested."}, "notes": ["The cut leaves half of one plane on each side, and a face that ends in a whole plane can have very different values.", "The cut breaks 29.5 Ba–O (2.65 to 3.03 Å) bonds per nm², for the two new faces together.", "The slab is bare and stoichiometric. A learned potential (PET-OMat) chose its cut and starting positions, from which r²SCAN relaxed it, with its middle held. A reconstruction may have been missed.", "The remaining notes are on the crystal's structure and ground state.", "In a wide-gap oxide of Ti, V, Nb, Ta, Mo or W, the gap in r²SCAN is typically 0 to 15% below the measured edge of absorption, by our tests."], "values": {"surface_energy_J_per_m2": 0.75, "ionisation_energy_eV": 2.59, "electron_affinity_eV": -0.59, "ionisation_energy_hse06_eV": 3.23, "electron_affinity_hse06_eV": -0.94, "tensile_surface_stress_averaged_over_directions_N_per_m": -0.1, "outer_atoms_move_out_from_slab_middle_A": {"Ba": {"least": -0.45, "greatest": -0.27}}}, "structure": {"cell": {"a": 7.31, "c": 11.895}, "sites": [["Ba", "4a", 0, 0, 0.25], ["Ba", "8h", 0.1799, 0.6799, 0], ["Ti", "4b", 0, 0.5, 0.25], ["O", "4c", 0, 0, 0], ["O", "16l", 0.1391, 0.6391, 0.3427]], "relaxed_in": "r²SCAN", "starting_structure": "a calculated one from the Materials Project", "slab": {"atoms": 90, "thickness_A": 19.5, "surface_cell": {"a": 7.88, "b": 10.34, "gamma": 90.0}}}, "ground_state": {"method": "r²SCAN", "program": "dft", "energy_above_hull_meV_per_atom": 0, "magnetic_order": "none"}, "notes_on_the_results": {"notes": ["The slab's lowest empty level lies 1.0 eV below the crystal's conduction band. It isn't counted as a state of the face, since it is bound by under 0.7 eV, if at all, and so probably spreads into the vacuum."]}, "run_times": {"this_property": ["The learned potential PET-OMat, first guess at the structure, which DFT may not use (18 atoms): 10 s on 4 vCPUs (AMD EPYC).", "The learned potential PET-OMat, screening and relaxations of candidate slabs, 3 runs (at most 128 atoms): from 2.4 min (1 face) to 15 min (12 faces) on 16 vCPUs (AMD EPYC), summing to 22 min.", "r²SCAN relaxation in a fixed cell, 6 runs (6 k-points, cell with vacuum): from 31 s (54 atoms, 6 steps) to 1.7 min (108 atoms, 8 steps) on 16 vCPUs, summing to 6.9 min.", "r²SCAN single point, 9 runs: from 11 s (36 atoms, 24 k-points) to 49 s (108 atoms, 6 k-points, cell with vacuum) on 16 vCPUs (AMD EPYC), summing to 4.0 min.", "r²SCAN single point, 3 runs: from 14 s (18 atoms, 42 k-points) to 44 s (54 atoms, 4 k-points, cell with vacuum) on 4 vCPUs (AMD EPYC), summing to 80 s.", "r²SCAN single point with band energies, 3 runs (6 k-points, cell with vacuum): from 65 s (90 atoms, bands at 14 k-points) to 2.5 min (108 atoms, bands at 17 k-points) on 16 vCPUs (AMD EPYC), summing to 4.9 min.", "r²SCAN single point with band energies, 2 runs (18 atoms, bands at 1 k-point): 8 s (16 k-points) and 8 s (3×3×3 k-mesh) on 4 vCPUs (AMD EPYC).", "HSE06 single point with band energies (18 atoms, 16 k-points, bands at 2 k-points): 17 s on 16 vCPUs (AMD EPYC).", "HSE06 single point, 2 runs (54 atoms, 4 k-points, cell with vacuum): 37 to 76 min each on 16 vCPUs (AMD EPYC).", "HSE06 single point (72 atoms, 2 k-points, cell with vacuum): 14 min on 32 vCPUs (AMD EPYC).", "Together these used 48 vCPU-hours.", "These runs were for 3 cuts of its faces together."]}}